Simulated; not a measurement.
{"formula": "Y2Ir5B4", "space_group": "Fmmm", "property": "Bader charges", "method": {"name": "r²SCAN, with Bader's analysis of the density", "program": "our DFT code", "known_error": "In our tests on over 100 crystals, our DFT code's and VASP's mean charges of an element differed by 0.01 e in the median, and by about 0.3 e at most, in perchlorates, where our DFT code's match a calculation with all the electrons."}, "notes": ["Sites are numbered by element in the order of the structure's list, and are given only where an element's atoms differ by 0.05 e or more.", "A Bader charge is not an oxidation state: in a salt it's usually smaller, and in an alloy it also counts how the atoms share the space.", "Our own script averages the atoms' charges, and gives any maximum of the density on a bond between two like atoms of a non-metal or metalloid to those atoms.", "Electrons between the atoms, as in an electride, count as an atom's unless the density has a maximum there.", "The values leave out spin–orbit coupling."], "structure": {"cell": {"a": 5.479, "b": 9.722, "c": 11.366}, "sites": [["Y", "8i", 0, 0, 0.3602], ["Ir", "4a", 0, 0, 0], ["Ir", "8e", 0.25, 0.25, 0], ["Ir", "8f", 0.25, 0.25, 0.25], ["B", "16m", 0, 0.1559, 0.1331]], "relaxed_in": "r²SCAN", "starting_structure": "a calculated one, made by putting other elements into a structure from the Materials Project or the Crystallography Open Database and relaxing it with the learned potential PET-OMat"}, "values": {"mean_charges_e": {"Y": 1.81, "Ir": -0.77, "B": 0.05}, "charges_of_unlike_sites_e": {"Ir1": -0.89, "Ir2": -0.54, "Ir3": -0.93}, "mean_basin_volumes_Å3": {"Y": 14.2, "Ir": 18.4, "B": 7.8}}, "ground_state": {"method": "r²SCAN", "program": "our DFT code", "energy_above_hull_meV_per_atom": 0, "magnetic_order": "none"}, "run_times": {"this_property": ["Our DFT code, r²SCAN single point with Bader charges (11 atoms, 9×9×9 k-mesh): 15 s on 16 vCPUs (AMD EPYC)."]}}